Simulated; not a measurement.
{"formula": "KBiGeO4", "space_group": "P2_1/m", "property": "refractive index and optical absorption", "method": {"name": "r²SCAN by independent particles, moved to HSE06's gap, without excitons, local fields, phonons or spin–orbit coupling", "program": "dft", "known_error": "In our tests on 54 crystals with direct gaps over 1.2 eV, it missed the refractive index measured below the gap by 3% on average, while Abbe numbers were about a quarter too high, and absorption near the edge was often only half the measured."}, "notes": ["If p, d or f levels of Bi form a band edge, spin–orbit coupling mixes them, which can brighten a weak or forbidden transition, though not one that parity forbids, and can shrink the spread between polarisations.", "The onsets share the error of HSE06's gap. In our tests on 56 compounds of Tl, Pb or Bi, HSE06 without spin–orbit coupling missed the measured gap by 0.5 eV on average, and was usually too wide.", "Coordinates of k are in the reciprocal axes of the conventional cell.", "The remaining notes are on the crystal's structure and ground state.", "With spin–orbit coupling a gap in r²SCAN is usually too narrow, so it needn't be nearer the real one than the gap without."], "caution": "Some of these results are doubtful; see the notes after them.", "structure": {"cell": {"a": 6.196, "b": 5.922, "c": 7.451, "beta": 113.8}, "sites": [["K", "2e", 0.1866, 0.25, 0.4571], ["Bi", "2e", 0.295, 0.25, 1.0149], ["Ge", "2e", 0.7669, 0.25, 0.8033], ["O", "2e", 0.9615, 0.25, 0.6895], ["O", "2e", 0.9717, 0.25, 0.0558], ["O", "4f", 0.4186, 0.5128, 0.237]], "relaxed_in": "r²SCAN", "starting_structure": "a calculated one from the Alexandria database"}, "values": {"refractive_index_at_long_wavelengths": 1.84, "electronic_permittivity": 3.37, "refractive_index_at_589_nm": 1.88, "refractive_index_at_589_nm_by_polarisation": {"at 11° from c": 1.85, "along b": 1.88, "at 34° from a": 1.92}, "birefringence_at_long_wavelengths": 0.054, "birefringence_at_589_nm": 0.062, "abbe_number": 26, "onset_of_direct_absorption_at_1_per_μm_eV": 4.25, "onset_above_band_gap_eV": 0.02, "onset_of_direct_absorption_at_10_per_μm_eV": 5.06, "direct_absorption_at_589_nm_per_μm": 0, "efficiency_of_an_ideal_solar_cell_0.5_μm_thick_by_direct_absorption_percent": 0.0}, "ground_state": {"method": "r²SCAN", "program": "dft", "energy_above_hull_meV_per_atom": 41, "magnetic_order": "none"}, "notes_on_the_results": {"notes": ["Every transition is moved up by 0.74 eV, which makes the least direct gap 4.25 eV, as in HSE06. That is also its band gap, to within 0.02 eV.", "The transition across r²SCAN's least direct gap, at a point near k = (0.5, 0.35, −0.01), is weak: its Kane energy 2|p|²/m is 0.44 eV, as a mean over polarisations. The first transition at that point whose mean Kane energy is 1 eV or more lies 1.03 eV higher.", "Some polarisation reaches 1 per μm at 4.25 eV, and at 4.87 eV all of them do, a spread of 0.62 eV. The first polarisation lies nearly perpendicular to the bc plane and the last at 7° from c, 90° apart.", "Up to 11 eV, the mean ε₂, smoothed by 0.1 eV, has peaks of 3.7 at 7.1 eV and 3.7 at 8.0 eV.", "Spin–orbit coupling, which is left out, narrows the least direct gap by 0.26 eV, and may move the onsets by as much.", "The remaining notes are on the crystal's structure and ground state.", "Without spin–orbit coupling, a wide gap in r²SCAN of an oxide of Bi is typically within about 10% of the measured edge of absorption."]}, "run_times": {"this_property": ["HSE06 single point with band energies (14 atoms, 24 k-points, bands at 8 k-points): 28 s on 16 vCPUs (Intel Xeon).", "r²SCAN single point with independent-particle optics (14 atoms, 72 k-points, 36-point k-mesh for the optics, 112 bands, k·p interpolation between the k-points): 2.0 min on 4 vCPUs (Intel Xeon).", "r²SCAN single point with independent-particle optics (14 atoms, 72 k-points, 1 k-point for the optics, 28 empty bands): 25 s on 4 vCPUs (Intel Xeon).", "Together these used 17 vCPU-minutes."]}}